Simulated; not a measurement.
{"formula": "Ba3Sb2O8", "space_group": "R-3m", "property": "orbital make-up of the electronic states", "method": {"name": "r²SCAN, with Löwdin's projections of the states", "program": "our DFT code", "known_error": "In our tests on 61 crystals, our DFT code and VASP agreed within 0.05 eV on a centre and 1 point on a share nine times in ten, but another choice of orbitals often changes a share by 10 to 60% of itself, and typically moves a centre by 0.1 eV, or by 0.3 for an early metal's d and 0.7 for a metal's p."}, "notes": ["Our DFT code projects the states on free atoms' orbitals, made orthogonal by Löwdin's method, and our own script averages over energy, so counts and shares are approximate.", "A shell's centre is the mean energy of the middle 80% of its filled states, over all its element's atoms, and its marks are the means around their 10% and 90% points. Its count includes its share of the bonds, so a formally empty shell has one too.", "What a shell has below the lowest energy that is counted, as in the 2s bands of N, O and F, is left out, so its count can be short.", "Energies are from the valence-band top, and states are counted down to −12 eV, or −17 for Ba 5p and Sb 5s. A shell may have gaps between its marks, so its centre is a mean and needn't be a level. Weight in a distant band can pull a mark far out, and the centre too.", "The shares of the highest filled and the lowest empty state are means over any states that are degenerate with them. Those within 0.3 eV can differ, since a flatter band nearby can outweigh that state.", "The empty d shell of Ba is projected on for the shares, and not for the counts.", "The d shell of Ba is wide enough to take in part of the neighbours' states, so its weight in the filled states can be too high.", "These states are calculated without spin–orbit coupling, which would split Ba 5p and Sb 5p.", "The remaining notes are on the crystal's structure and ground state.", "The gap in r²SCAN is typically 20 to 30% too narrow, by our tests."], "caution": "Some of these results are doubtful; see the notes after them.", "values": {"filled_shells": {"Ba 5p": {"electrons_per_atom": 5.9, "centre_eV": -10.04, "lower_mark_eV": -10.4, "upper_mark_eV": -9.1}, "Sb 5s": {"electrons_per_atom": 0.7, "centre_eV": -6.19, "lower_mark_eV": -7.2, "upper_mark_eV": -6.0}, "Sb 5p": {"electrons_per_atom": 1.2, "centre_eV": -2.96, "lower_mark_eV": -3.7, "upper_mark_eV": -2.3}, "O 2p": {"electrons_per_atom": 5.2, "centre_eV": -1.25, "lower_mark_eV": -3.9, "upper_mark_eV": -0.3}}, "shares_within_0.3_eV_of_the_valence_band_top_percent": {"O 2p": 96, "Ba 5d": 1, "the rest": 3}, "shares_within_0.3_eV_of_the_conduction_band_bottom_percent": {"O 2p": 27, "Sb 5s": 20, "Ba 5d": 2, "the rest": 51}, "shares_of_the_highest_filled_state_percent": {"O 2p": 94, "the rest": 6}, "shares_of_the_lowest_empty_state_percent": {"O 2p": 24, "Sb 5s": 19, "Ba 5d": 1, "the rest": 56}}, "structure": {"cell": {"a": 6.07, "c": 21.451}, "sites": [["Ba", "3a", 0, 0, 0], ["Ba", "6c", 0, 0, 0.2004], ["Sb", "6c", 0, 0, 0.4059], ["O", "6c", 0, 0, 0.3186], ["O", "18h", 0.1646, 0.8354, 0.1017]], "relaxed_in": "r²SCAN", "starting_structure": "a calculated one, made by putting other elements into a structure from the Materials Project or the Crystallography Open Database and relaxing it with the learned potential PET-OMat"}, "ground_state": {"method": "r²SCAN", "program": "our DFT code", "energy_above_hull_meV_per_atom": 60, "magnetic_order": "none"}, "notes_on_the_results": {"notes": ["The highest energy at which Ba 5p holds most of the states is −9.71 eV, and the next band begins 3.10 eV above that.", "The rest of the states lies in shells that aren't named, such as most elements' outer s, or in no orbital, as between the atoms. At the conduction-band bottom it is so large that the named shells are a poor description. Most metals' empty p shells aren't projected on, so their neighbours' counts and shares take in part of that weight."]}, "run_times": {"this_property": ["Our DFT code, r²SCAN single point with density of states, 2 runs (13 atoms, 5×5×5 k-mesh, 11×11×11 k-mesh for the density of states): 15 to 17 s each on 16 vCPUs (AMD EPYC).", "Of these, the runs added for the analysis of the shells (methods run: r²SCAN) used 4.5 vCPU-minutes.", "Of these, the runs added for the analysis of the band edges (methods run: r²SCAN) used 4.0 vCPU-minutes.", "A calculation may also rest on runs that weren't added for it."]}}